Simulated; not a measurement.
{"formula": "Nb4FeNi", "space_group": "P4/mcc", "property": "magnetic moments under pressure", "method": {"name": "r²SCAN, from cells of slightly less and more volume with the shape and atoms relaxed, at 0 K", "program": "dft", "known_error": "In our tests of r²SCAN on three strongly magnetic metals, the net moment's fall with pressure was within 12% of the measured one in two of them, but three times too small in YFe₂, and in 29 crystals whose d ln m/d ln V was 1 or more, another meta-GGA found no magnetic order in half, and typically differed by a factor of two in the rest."}, "notes": ["The remaining notes are on the crystal's structure and ground state.", "r²SCAN puts the magnetic metals Cr, Fe and Co too low in energy beside many of their compounds, so one that has been made can seem unstable, most of all where that element is among its competing phases.", "r²SCAN can give a metal moments that are too large, or that the real one lacks, and can choose the wrong order."], "values": {"log_moment_slope_with_log_volume": 3.29, "hydrostatic_bulk_modulus_GPa": 188}, "structure": {"cell": {"a": 6.198, "c": 4.914}, "sites": [["Nb", "8m", 0.1591, 0.3409, 0], ["Fe", "2a", 0, 0, 0.25], ["Ni", "2c", 0.5, 0.5, 0.25]], "relaxed_in": "r²SCAN", "starting_structure": "a calculated one from the Alexandria database"}, "ground_state": {"method": "r²SCAN", "program": "dft", "energy_above_hull_meV_per_atom": 34, "magnetic_order": "ferromagnetic"}, "notes_on_the_results": {"notes": ["With 2% less and more volume (steps of 0.02 in ln V), and the shape and atoms relaxed, in the same magnetic order, the pressure changes by +3.93 and −3.61 GPa, which is a bulk modulus of 188 GPa. Each 1% of volume changes a by 0.35% and c by 0.31%.", "The integral of the spin density's size, which is 0.47 μB per atom, changes by −6.52% when squeezed and by +6.62% when stretched, so d ln m/d ln V is 3.29. The net moment changes by −0.015 and +0.017 μB per formula unit."]}, "run_times": {"this_property": ["r²SCAN relaxation in a fixed cell, 5 runs (12 atoms, 448 k-points, spin-polarised): from 20 s (1 step) to 30 s (3 steps) on 16 vCPUs (AMD EPYC), summing to 2.1 min."]}}